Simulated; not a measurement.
{"formula": "K2TlUCl8", "space_group": "P2/m", "property": "effective masses", "method": {"name": "r²SCAN+U without spin–orbit coupling or phonons, as the bare bands' conductivity masses, averaged over each edge's carriers at 300 K", "program": "The DFT code and BoltzTraP2 26.3.1", "known_error": "We have no test on magnets or on bands as narrow as its electrons', whose masses depend strongly on the functional and the U, and whose real carriers often hop as small polarons."}, "notes": ["A carrier's mass is the harmonic mean over directions.", "The distance to the next band is the least at one k-point, among the states within 0.1 eV of the edge.", "A density-of-states mass is that of one band with both spins which would hold as many carriers.", "The moments are held in their order, which a real crystal may have lost at 300 K. Another order, even of nearly the same energy, can halve or double a heavy mass.", "Values are capped at 50 mₑ. A heavier mass is only rough, and the interpolation's noise can make it far too light.", "These masses can depend strongly on the U, and with the same U two codes differed by a quarter in one of our tests. Real carriers in such a crystal may hop as small polarons, which are left out.", "In reality an actinide's 5f bands are much changed by spin–orbit coupling and by correlation, which are left out, so the figures for any edge that is made of them are only a rough guide.", "Coordinates of k are in the reciprocal axes of the conventional cell.", "The remaining notes are on the crystal's structure and ground state.", "The ground state's moments on uranium are the spins alone, without the orbital moments that spin–orbit coupling brings. The real moments on uranium, and their order, may be quite different, or they may vanish.", "In our tests on UO₂, CeO₂ and CeF₃, the gap in r²SCAN+U was about 1 to 3 eV too narrow (against the measured gaps in Chen and Kaltsoyannis, J. Phys. Chem. C 126, 11426, 2022; Lukens et al., Chemical Science, 2023; and Itoh et al., Journal of Luminescence, 2009).", "With spin–orbit coupling a gap in r²SCAN+U is usually too narrow, so it needn't be nearer the real one than the gap without.", "r²SCAN+U can choose the wrong magnetic order, or give one to a crystal that really has none."], "caution": "Some of these results are doubtful; see the notes after them.", "structure": {"cell": {"a": 6.052, "b": 9.515, "c": 7.506, "beta": 91.02}, "sites": [["K", "2i", 0, 0.2331, 0], ["Tl", "1g", 0.5, 0, 0.5], ["U", "1h", 0.5, 0.5, 0.5], ["Cl", "2m", 0.1209, 0, 0.2427], ["Cl", "2n", 0.2598, 0.5, 0.2144], ["Cl", "4o", 0.2644, 0.3094, 0.6337]], "relaxed_in": "r²SCAN+U (U = 1 eV on uranium)", "starting_structure": "a calculated one from the Alexandria database"}, "values": {"electron_mass_mₑ": 17, "electron_masses_by_direction_mₑ": {"at 2° from [101]": 6.6, "along b": "over 50", "at 14° from [10−1]": "over 50"}, "electron_density_of_states_mass_mₑ": 9.8, "effective_density_of_conduction_states_at_300_K_per_cm3": 7.7e+20, "conduction_bottom_at": "zone-boundary point k = (0, 0, 0.5)", "distance_to_the_next_conduction_band_of_its_spin_eV": 0.0, "distance_to_the_conduction_bottom_of_the_other_spin_eV": 0.47, "hole_mass_mₑ": 1.6, "hole_masses_by_direction_mₑ": {"at 5° from [101]": 0.6, "at 7° from [10−1]": 6.5, "along b": "over 50"}, "hole_density_of_states_mass_mₑ": 3.2, "effective_density_of_valence_states_at_300_K_per_cm3": 1.4e+20, "valence_top_at": "zone-boundary point k = (0.5, 0.5, 0)", "distance_to_the_next_valence_band_of_its_spin_eV": 0.61, "distance_to_the_valence_top_of_the_other_spin_eV": 0.01}, "ground_state": {"method": "r²SCAN+U", "program": "dft", "energy_above_hull_meV_per_atom": 91, "magnetic_order": "ferromagnetic", "kind_of_order_is_decided_in_this_method": false}, "notes_on_the_results": {"notes": ["Electrons, whose edge lies at the zone-boundary point k = (0, 0, 0.5): 6.57 mₑ at 2° from [101], 52 along b and 140 at 14° from [10−1], with a harmonic mean of 16.8. Their density-of-states mass, that of one band with both spins which would hold as many carriers as all their valleys do, is 9.83 mₑ. At the edge's own wavevector, the next band of its spin lies 0.05 eV higher. Among the states within 0.1 eV of the edge, that vertical distance falls to zero. The other spin's edge lies about 0.47 eV higher.", "Holes, whose edge lies at the zone-boundary point k = (0.5, 0.5, 0): 0.60 mₑ at 5° from [101], 6.47 at 7° from [10−1] and 110 along b, with a harmonic mean of 1.64. Their density-of-states mass, that of one band with both spins which would hold as many carriers as all their valleys do, is 3.21 mₑ. At the edge's own wavevector, the next band of its spin lies 0.74 eV lower. Among the states within 0.1 eV of the edge, that vertical distance falls to about 0.61 eV. The other spin's edge lies about 0.01 eV lower.", "The gap of these bands, 0.40 eV, is well under HSE06's, 1.26, so their edges may be other states than the real ones, or have other shapes.", "The remaining notes are on the crystal's structure and ground state.", "The crystal's relaxation moved far from the starting structure.", "The magnetic order is undecided, since the lowest states are too close to rank with confidence."]}, "run_times": {"this_property": ["r²SCAN+U single point with band energies, 5 runs (12 atoms, 90 k-points, spin-polarised): from 56 s (bands at 42 k-points) to 3.2 min (bands at 320 k-points) on 16 vCPUs (Intel Xeon), summing to 9.7 min.", "BoltzTraP2, band interpolation and Boltzmann transport (12 atoms, 10 bands, 543 irreducible k-points): 4 s on 4 vCPUs (AMD EPYC).", "Together these used 2.6 vCPU-hours."]}}